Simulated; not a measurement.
{"material": "amorphous Si₀.₆B₀.₄O₀.₇₂N₀.₇₂ on 4H-SiC", "family": "amorphous insulators on GaN and silicon carbide", "design": {"channel": "4H-SiC", "host": "Si", "guest": "B", "share": 0.4, "nitrogen": 0.5}, "what": "one periodic stack of amorphous Si₀.₆B₀.₄O₀.₇₂N₀.₇₂ and 4H-SiC(0001), with two interfaces", "formula": "B21C120H24N43O43Si152", "method": "Quenched from the melt with the learned potential PET-MAD, and partly relaxed in r²SCAN with the channel's inner planes held. The barriers use this stack's line-up, HSE06 edges for the channel, and dielectric-dependent PBE0 edges for the vibrating glass. The channel is two mirrored halves, whose backs are capped with hydrogen and face each other across a gap.", "check_against_measurements": {"summary": "Barriers for holes were compared with 18 photoemission values from three groups, mostly of simple oxides on GaN. A change of insulator within one group's values was 0.63 eV off, against 1.03 eV for predicting no change, but among the metal oxides alone it was hardly better than predicting no change. Barriers for electrons failed the same check (1.6 eV off, no better than no change), and oxynitrides, the interface's own dipole and the other properties are unchecked.", "properties": {"barrier for holes": {"bar": "missed, with an error in a change of 0.63 eV, where 0.5 was allowed and predicting no change gives 1.03", "least_change_taken_as_resolved": "0.65 eV"}}, "failed": {"barrier for electrons": "an error in a change of 1.63 eV, against a bar of 0.50 and 1.60 for predicting no change"}}, "known_limit": "Against 12 measured cases on GaN and SiC, ten of this method's conduction edges were within about 0.8 eV, as often high as low. MgO's was about 3 eV too low, and that of an oxide of Al and Ti 1.5 eV too high. So a change in the barrier for electrons between insulators was no better than predicting none.", "caveats": ["By our own rule, a cell is partly crystallised if its cations' strongest Bragg peak is over half a perfect crystal's. Glassy ones have 0.15 to 0.4 of it, and some lie between.", "The hybrid's gaps of these glasses can miss those of real films by about 2 eV either way. Silica's is 9.9 eV against a measured 8.9 (Afanas'ev and Stesmans, 2000), and MgO's barriers on GaN are 2.3 eV for holes and 0.1 for electrons, against a measured 1.2 and 2.8 (Supardan and colleagues, 2019)."], "against_photoemission": "This very pair wasn't compared. In the check's SiO₂ on 4H-SiC, the insulator's conduction edge over the channel's valence edge is 0.13 eV above one group's measured value, and the barrier for holes is 0.88 eV above one group's measured value. Nitrogen moves the valence edge, and this design may miss by another amount.", "quench_ps": 13.8, "partly_crystallised": false, "strongest_bragg_peak_of_the_cations": 0.225, "barriers_ev": {"electrons": 2.817, "holes": 0.786}, "r2scan_gap_at_one_k_point_ev": 1.561, "largest_force_left_ev_angstrom": 0.093, "structure_from_learned_potential": {"lattice_angstrom": [[9.228, 5.328, 0.0], [-9.228, 5.328, 0.0], [0.0, 0.0, 46.15]], "sites_fractional": [["Si", 0.9953, 0.4952, 0.5921], ["Si", 0.1676, 0.8353, 0.5929], ["Si", 0.0207, 0.0136, 0.5948], ["Si", 0.1709, 0.341, 0.5917], ["Si", 0.339, 0.6775, 0.5952], ["Si", 0.3422, 0.1762, 0.593], ["Si", 0.5074, 0.5104, 0.5944], ["Si", 0.6673, 0.8448, 0.5973], ["Si", 0.4996, 0.0051, 0.5928], ["Si", 0.6663, 0.3369, 0.5927], ["Si", 0.8435, 0.6708, 0.5948], ["Si", 0.8339, 0.1626, 0.5942], ["C", 0.1672, 0.6665, 0.5811], ["C", 0.3333, 0.004, 0.58], ["C", 0.1764, 0.1774, 0.5791], ["C", 0.3392, 0.5093, 0.5814], ["C", 0.5027, 0.8389, 0.5799], ["C", 0.5041, 0.3414, 0.5794], ["C", 0.6745, 0.6765, 0.5828], ["C", 0.8409, 0.0004, 0.582], ["C", 0.6693, 0.1695, 0.5807], ["C", 0.8332, 0.5023, 0.5791], ["C", 0.004, 0.8396, 0.5806], ["C", 0.9997, 0.3315, 0.579], ["Si", 0.1671, 0.6666, 0.5395], ["Si", 0.333, 0.0005, 0.539], ["Si", 0.1679, 0.1682, 0.5387], ["Si", 0.3346, 0.5021, 0.5395], ["Si", 0.5006, 0.8339, 0.5393], ["Si", 0.5005, 0.3351, 0.5389], ["Si", 0.6685, 0.6692, 0.5404], ["Si", 0.8345, 0.9992, 0.5401], ["Si", 0.6675, 0.1671, 0.5394], ["Si", 0.8329, 0.5003, 0.5388], ["Si", 0.9999, 0.8344, 0.5394], ["Si", 0.9992, 0.3323, 0.5387], ["C", 0.1667, 0.5, 0.5257], ["C", 0.3333, 0.8333, 0.5257], ["C", 0.1667, 1.0, 0.5257], ["C", 0.3333, 0.3333, 0.5257], ["C", 0.5, 0.6667, 0.5257], ["C", 0.5, 0.1667, 0.5257], ["C", 0.6667, 0.5, 0.5257], ["C", 0.8333, 0.8333, 0.5257], ["C", 0.6667, 1.0, 0.5257], ["C", 0.8333, 0.3333, 0.5257], ["C", 0.0, 0.6667, 0.5257], ["C", 0.0, 0.1667, 0.5257], ["Si", 0.1667, 0.5, 0.4847], ["Si", 0.3333, 0.8333, 0.4847], ["Si", 0.1667, 1.0, 0.4847], ["Si", 0.3333, 0.3333, 0.4847], ["Si", 0.5, 0.6667, 0.4847], ["Si", 0.5, 0.1667, 0.4847], ["Si", 0.6667, 0.5, 0.4847], ["Si", 0.8333, 0.8333, 0.4847], ["Si", 0.6667, 1.0, 0.4847], ["Si", 0.8333, 0.3333, 0.4847], ["Si", 0.0, 0.6667, 0.4847], ["Si", 0.0, 0.1667, 0.4847], ["C", 0.1667, 0.6667, 0.471], ["C", 0.3333, 0.0, 0.471], ["C", 0.1667, 0.1667, 0.471], ["C", 0.3333, 0.5, 0.471], ["C", 0.5, 0.8333, 0.471], ["C", 0.5, 0.3333, 0.471], ["C", 0.6667, 0.6667, 0.471], ["C", 0.8333, 0.0, 0.471], ["C", 0.6667, 0.1667, 0.471], ["C", 0.8333, 0.5, 0.471], ["C", 0.0, 0.8333, 0.471], ["C", 0.0, 0.3333, 0.471], ["Si", 0.1667, 0.6667, 0.4301], ["Si", 0.3333, 0.0, 0.4301], ["Si", 0.1667, 0.1667, 0.4301], ["Si", 0.3333, 0.5, 0.4301], ["Si", 0.5, 0.8333, 0.4301], ["Si", 0.5, 0.3333, 0.4301], ["Si", 0.6667, 0.6667, 0.4301], ["Si", 0.8333, 0.0, 0.4301], ["Si", 0.6667, 0.1667, 0.4301], ["Si", 0.8333, 0.5, 0.4301], ["Si", 0.0, 0.8333, 0.4301], ["Si", 0.0, 0.3333, 0.4301], ["C", 1.0, 0.5, 0.4166], ["C", 0.1667, 0.8333, 0.4166], ["C", 0.0, 0.0, 0.4166], ["C", 0.1667, 0.3333, 0.4166], ["C", 0.3333, 0.6667, 0.4166], ["C", 0.3333, 0.1667, 0.4166], ["C", 0.5, 0.5, 0.4166], ["C", 0.6667, 0.8333, 0.4166], ["C", 0.5, 1.0, 0.4166], ["C", 0.6667, 0.3333, 0.4166], ["C", 0.8333, 0.6667, 0.4166], ["C", 0.8333, 0.1667, 0.4166], ["Si", 1.0, 0.5, 0.3756], ["Si", 0.1667, 0.8333, 0.3756], ["Si", 0.0, 0.0, 0.3756], ["Si", 0.1667, 0.3333, 0.3756], ["Si", 0.3333, 0.6667, 0.3756], ["Si", 0.3333, 0.1667, 0.3756], ["Si", 0.5, 0.5, 0.3756], ["Si", 0.6667, 0.8333, 0.3756], ["Si", 0.5, 1.0, 0.3756], ["Si", 0.6667, 0.3333, 0.3756], ["Si", 0.8333, 0.6667, 0.3756], ["Si", 0.8333, 0.1667, 0.3756], ["C", 0.1667, 0.6667, 0.3619], ["C", 0.3333, 0.0, 0.3619], ["C", 0.1667, 0.1667, 0.3619], ["C", 0.3333, 0.5, 0.3619], ["C", 0.5, 0.8333, 0.3619], ["C", 0.5, 0.3333, 0.3619], ["C", 0.6667, 0.6667, 0.3619], ["C", 0.8333, 0.0, 0.3619], ["C", 0.6667, 0.1667, 0.3619], ["C", 0.8333, 0.5, 0.3619], ["C", 0.0, 0.8333, 0.3619], ["C", 0.0, 0.3333, 0.3619], ["H", 0.1667, 0.6667, 0.3387], ["H", 0.3333, 0.0, 0.3387], ["H", 0.1667, 0.1667, 0.3387], ["H", 0.3333, 0.5, 0.3387], ["H", 0.5, 0.8333, 0.3387], ["H", 0.5, 0.3333, 0.3387], ["H", 0.6667, 0.6667, 0.3387], ["H", 0.8333, 0.0, 0.3387], ["H", 0.6667, 0.1667, 0.3387], ["H", 0.8333, 0.5, 0.3387], ["H", 0.0, 0.8333, 0.3387], ["H", 0.0, 0.3333, 0.3387], ["Si", 0.9981, 0.5056, 0.001], ["Si", 0.1709, 0.8508, 0.9982], ["Si", 0.991, 0.9964, 0.0005], ["Si", 0.1593, 0.333, 0.0007], ["Si", 0.3353, 0.6703, 0.9994], ["Si", 0.3196, 0.1752, 0.9977], ["Si", 0.4965, 0.5043, 0.9997], ["Si", 0.664, 0.8326, 0.0], ["Si", 0.5018, 0.0075, 0.0017], ["Si", 0.6638, 0.3357, 0.0002], ["Si", 0.8309, 0.6673, 0.004], ["Si", 0.8317, 0.1721, 0.0028], ["C", 0.1682, 0.6764, 0.011], ["C", 0.3347, 0.0119, 0.0126], ["C", 0.1566, 0.1662, 0.0141], ["C", 0.3285, 0.5003, 0.0136], ["C", 0.4997, 0.8375, 0.0135], ["C", 0.4948, 0.3357, 0.0115], ["C", 0.6639, 0.6678, 0.0149], ["C", 0.8286, 0.0023, 0.0134], ["C", 0.6665, 0.1724, 0.0151], ["C", 0.8301, 0.5009, 0.0147], ["C", 0.9999, 0.8356, 0.0142], ["C", 0.9982, 0.3387, 0.0146], ["Si", 0.1674, 0.6692, 0.0538], ["Si", 0.3334, 0.0025, 0.0542], ["Si", 0.1652, 0.1663, 0.0548], ["Si", 0.3325, 0.5, 0.0545], ["Si", 0.5, 0.8338, 0.0546], ["Si", 0.4986, 0.3333, 0.0539], ["Si", 0.6656, 0.6665, 0.0553], ["Si", 0.8324, 0.0002, 0.0548], ["Si", 0.6667, 0.1678, 0.0555], ["Si", 0.8326, 0.4996, 0.0553], ["Si", 0.0009, 0.8341, 0.055], ["Si", 0.0001, 0.3343, 0.0553], ["C", 0.1667, 0.5, 0.0681], ["C", 0.3333, 0.8333, 0.0681], ["C", 0.1667, 1.0, 0.0681], ["C", 0.3333, 0.3333, 0.0681], ["C", 0.5, 0.6667, 0.0681], ["C", 0.5, 0.1667, 0.0681], ["C", 0.6667, 0.5, 0.0681], ["C", 0.8333, 0.8333, 0.0681], ["C", 0.6667, 1.0, 0.0681], ["C", 0.8333, 0.3333, 0.0681], ["C", 0.0, 0.6667, 0.0681], ["C", 0.0, 0.1667, 0.0681], ["Si", 0.1667, 0.5, 0.1091], ["Si", 0.3333, 0.8333, 0.1091], ["Si", 0.1667, 1.0, 0.1091], ["Si", 0.3333, 0.3333, 0.1091], ["Si", 0.5, 0.6667, 0.1091], ["Si", 0.5, 0.1667, 0.1091], ["Si", 0.6667, 0.5, 0.1091], ["Si", 0.8333, 0.8333, 0.1091], ["Si", 0.6667, 1.0, 0.1091], ["Si", 0.8333, 0.3333, 0.1091], ["Si", 0.0, 0.6667, 0.1091], ["Si", 0.0, 0.1667, 0.1091], ["C", 0.1667, 0.6667, 0.1228], ["C", 0.3333, 0.0, 0.1228], ["C", 0.1667, 0.1667, 0.1228], ["C", 0.3333, 0.5, 0.1228], ["C", 0.5, 0.8333, 0.1228], ["C", 0.5, 0.3333, 0.1228], ["C", 0.6667, 0.6667, 0.1228], ["C", 0.8333, 0.0, 0.1228], ["C", 0.6667, 0.1667, 0.1228], ["C", 0.8333, 0.5, 0.1228], ["C", 0.0, 0.8333, 0.1228], ["C", 0.0, 0.3333, 0.1228], ["Si", 0.1667, 0.6667, 0.1637], ["Si", 0.3333, 0.0, 0.1637], ["Si", 0.1667, 0.1667, 0.1637], ["Si", 0.3333, 0.5, 0.1637], ["Si", 0.5, 0.8333, 0.1637], ["Si", 0.5, 0.3333, 0.1637], ["Si", 0.6667, 0.6667, 0.1637], ["Si", 0.8333, 0.0, 0.1637], ["Si", 0.6667, 0.1667, 0.1637], ["Si", 0.8333, 0.5, 0.1637], ["Si", 0.0, 0.8333, 0.1637], ["Si", 0.0, 0.3333, 0.1637], ["C", 1.0, 0.5, 0.1772], ["C", 0.1667, 0.8333, 0.1772], ["C", 0.0, 0.0, 0.1772], ["C", 0.1667, 0.3333, 0.1772], ["C", 0.3333, 0.6667, 0.1772], ["C", 0.3333, 0.1667, 0.1772], ["C", 0.5, 0.5, 0.1772], ["C", 0.6667, 0.8333, 0.1772], ["C", 0.5, 1.0, 0.1772], ["C", 0.6667, 0.3333, 0.1772], ["C", 0.8333, 0.6667, 0.1772], ["C", 0.8333, 0.1667, 0.1772], ["Si", 1.0, 0.5, 0.2182], ["Si", 0.1667, 0.8333, 0.2182], ["Si", 0.0, 0.0, 0.2182], ["Si", 0.1667, 0.3333, 0.2182], ["Si", 0.3333, 0.6667, 0.2182], ["Si", 0.3333, 0.1667, 0.2182], ["Si", 0.5, 0.5, 0.2182], ["Si", 0.6667, 0.8333, 0.2182], ["Si", 0.5, 1.0, 0.2182], ["Si", 0.6667, 0.3333, 0.2182], ["Si", 0.8333, 0.6667, 0.2182], ["Si", 0.8333, 0.1667, 0.2182], ["C", 0.1667, 0.6667, 0.2319], ["C", 0.3333, 0.0, 0.2319], ["C", 0.1667, 0.1667, 0.2319], ["C", 0.3333, 0.5, 0.2319], ["C", 0.5, 0.8333, 0.2319], ["C", 0.5, 0.3333, 0.2319], ["C", 0.6667, 0.6667, 0.2319], ["C", 0.8333, 0.0, 0.2319], ["C", 0.6667, 0.1667, 0.2319], ["C", 0.8333, 0.5, 0.2319], ["C", 0.0, 0.8333, 0.2319], ["C", 0.0, 0.3333, 0.2319], ["H", 0.1667, 0.6667, 0.2551], ["H", 0.3333, 0.0, 0.2551], ["H", 0.1667, 0.1667, 0.2551], ["H", 0.3333, 0.5, 0.2551], ["H", 0.5, 0.8333, 0.2551], ["H", 0.5, 0.3333, 0.2551], ["H", 0.6667, 0.6667, 0.2551], ["H", 0.8333, 0.0, 0.2551], ["H", 0.6667, 0.1667, 0.2551], ["H", 0.8333, 0.5, 0.2551], ["H", 0.0, 0.8333, 0.2551], ["H", 0.0, 0.3333, 0.2551], ["Si", 0.9908, 0.3163, 0.6404], ["N", 0.4833, 0.5092, 0.7311], ["O", 0.8386, 0.8991, 0.868], ["O", 0.9924, 0.658, 0.8246], ["O", 0.602, 0.1498, 0.8253], ["O", 0.8308, 0.1922, 0.965], ["N", 0.7006, 0.5256, 0.8288], ["O", 0.3669, 0.6763, 0.9648], ["Si", 0.1507, 0.9614, 0.8504], ["N", 0.2445, 0.2712, 0.7868], ["Si", 0.8517, 0.5705, 0.846], ["Si", 0.0293, 0.6737, 0.7905], ["N", 0.2137, 0.4883, 0.7685], ["Si", 0.6891, 0.8515, 0.8515], ["O", 0.3593, 0.7113, 0.6309], ["Si", 0.2936, 0.2729, 0.8833], ["Si", 0.2635, 0.4892, 0.8516], ["N", 0.9167, 0.5193, 0.7738], ["N", 0.3801, 0.5011, 0.6809], ["N", 0.2118, 0.7155, 0.7913], ["N", 0.3595, 0.1992, 0.6308], ["O", 0.1439, 0.8676, 0.8794], ["Si", 0.0987, 0.1443, 0.7658], ["Si", 0.0881, 0.9005, 0.736], ["N", 0.686, 0.7974, 0.7199], ["B", 0.0133, 0.9156, 0.7957], ["N", 0.4926, 0.6636, 0.913], ["Si", 0.816, 0.8497, 0.6931], ["O", 0.8715, 0.6805, 0.872], ["N", 0.8362, 0.5429, 0.9155], ["B", 0.2047, 0.2556, 0.9448], ["O", 0.7259, 0.5616, 0.7401], ["B", 0.2145, 0.1485, 0.6434], ["N", 0.9574, 0.4501, 0.6285], ["N", 0.652, 0.7572, 0.8219], ["O", 0.5147, 0.531, 0.6298], ["Si", 0.3021, 0.9254, 0.8944], ["O", 0.1985, 0.2035, 0.6695], ["N", 0.5814, 0.5913, 0.7873], ["O", 0.0884, 0.0483, 0.6289], ["B", 0.1328, 0.7637, 0.6916], ["O", 0.8792, 0.4442, 0.8603], ["N", 0.9781, 0.4878, 0.9638], ["N", 0.5012, 0.8841, 0.7345], ["O", 0.4403, 0.2925, 0.8988], ["O", 0.8121, 0.1823, 0.8708], ["O", 0.818, 0.0031, 0.9117], ["O", 0.3396, 0.8048, 0.9036], ["N", 0.2107, 0.8626, 0.7158], ["N", 0.0482, 0.3573, 0.6753], ["Si", 0.5757, 0.4824, 0.7598], ["B", 0.6111, 0.7407, 0.7907], ["Si", 0.8236, 0.8107, 0.9505], ["N", 0.8805, 0.6555, 0.6317], ["O", 0.1507, 0.8257, 0.6283], ["B", 0.8388, 0.8987, 0.8983], ["O", 0.0154, 0.2207, 0.7517], ["N", 0.1312, 0.3159, 0.9631], ["B", 0.0249, 0.7562, 0.6437], ["O", 0.5159, 0.3608, 0.6699], ["Si", 0.501, 0.1465, 0.7573], ["Si", 0.7183, 0.0551, 0.8935], ["Si", 0.9334, 0.3519, 0.8773], ["N", 0.2684, 0.1718, 0.9604], ["O", 0.1903, 0.9044, 0.9637], ["Si", 0.3758, 0.2203, 0.7933], ["Si", 0.0048, 0.476, 0.6903], ["B", 0.5976, 0.8238, 0.738], ["O", 0.9565, 0.9549, 0.9658], ["O", 0.1931, 0.1199, 0.8654], ["O", 0.4767, 0.9134, 0.8075], ["O", 0.8306, 0.6588, 0.967], ["B", 0.5778, 0.0592, 0.8027], ["B", 0.507, 0.2953, 0.6438], ["Si", 0.4848, 0.867, 0.6454], ["Si", 0.8315, 0.5029, 0.9487], ["N", 0.5181, 0.3086, 0.7689], ["N", 0.8541, 0.9853, 0.672], ["B", 0.6499, 0.6038, 0.816], ["N", 0.1957, 0.2806, 0.9131], ["N", 0.3492, 0.0504, 0.78], ["Si", 0.1079, 0.3864, 0.7414], ["B", 0.2294, 0.5882, 0.7924], ["N", 0.619, 0.0929, 0.7724], ["B", 0.7909, 0.0057, 0.6478], ["N", 0.5955, 0.902, 0.8737], ["O", 0.4834, 0.0003, 0.6281], ["O", 0.4923, 0.5184, 0.9644], ["N", 0.9842, 0.3391, 0.9142], ["N", 0.2918, 0.9601, 0.8329], ["Si", 0.539, 0.5251, 0.6642], ["B", 0.107, 0.3361, 0.9008], ["Si", 0.499, 0.663, 0.948], ["O", 0.1418, 0.6399, 0.6882], ["Si", 0.406, 0.9335, 0.7115], ["O", 0.1518, 0.3477, 0.6276], ["O", 0.4223, 0.2417, 0.8273], ["N", 0.851, 0.1506, 0.6319], ["B", 0.5749, 0.9476, 0.7618], ["N", 0.1066, 0.3846, 0.8708], ["N", 0.6974, 0.6456, 0.6811], ["N", 0.6841, 0.3356, 0.9621], ["O", 0.6619, 0.1274, 0.9179], ["O", 0.4408, 0.8922, 0.6788], ["N", 0.6509, 0.8824, 0.6344], ["Si", 0.6544, 0.6249, 0.7169], ["B", 0.8534, 0.6649, 0.9012], ["Si", 0.4515, 0.1173, 0.8421], ["N", 0.0396, 0.8289, 0.7745], ["O", 0.4735, 0.1036, 0.7229], ["N", 0.6522, 0.3488, 0.6303], ["O", 0.9801, 0.0172, 0.786], ["N", 0.6672, 0.8029, 0.9629], ["N", 0.9899, 0.4343, 0.7267], ["B", 0.3737, 0.4746, 0.7116], ["O", 0.3537, 0.6559, 0.8617], ["B", 0.2578, 0.0378, 0.9483], ["O", 0.3505, 0.4074, 0.8612], ["Si", 0.4433, 0.7468, 0.8901], ["Si", 0.8234, 0.4775, 0.6438], ["B", 0.9402, 0.4798, 0.7494], ["Si", 0.9962, 0.3475, 0.95], ["Si", 0.2058, 0.354, 0.6775], ["N", 0.2523, 0.5012, 0.815], ["O", 0.0269, 0.916, 0.8257], ["O", 0.043, 0.7805, 0.673], ["Si", 0.6682, 0.1727, 0.951], ["Si", 0.316, 0.8963, 0.801], ["O", 0.5331, 0.0356, 0.9666], ["N", 0.3247, 0.0443, 0.9217], ["O", 0.1562, 0.0744, 0.7417], ["O", 0.2195, 0.3774, 0.7166], ["B", 0.2448, 0.4082, 0.7912], ["O", 0.8543, 0.4615, 0.6784], ["O", 0.9458, 0.8525, 0.7155], ["N", 0.8502, 0.7932, 0.9151], ["N", 0.6155, 0.8395, 0.7697], ["B", 0.4194, 0.1572, 0.9016], ["N", 0.4454, 0.0843, 0.8781]]}, "structure_after_r2scan": {"lattice_angstrom": [[9.228, 5.328, 0.0], [-9.228, 5.328, 0.0], [0.0, 0.0, 46.15]], "sites_fractional": [["Si", 0.9931, 0.4893, 0.5924], ["Si", 0.1656, 0.8304, 0.5927], ["Si", 0.0177, 0.0076, 0.5944], ["Si", 0.1684, 0.3359, 0.5915], ["Si", 0.3366, 0.6717, 0.5946], ["Si", 0.3391, 0.1698, 0.5926], ["Si", 0.5039, 0.5041, 0.5946], ["Si", 0.6642, 0.8382, 0.5967], ["Si", 0.4971, 0.999, 0.5929], ["Si", 0.6641, 0.3315, 0.5927], ["Si", 0.8414, 0.6644, 0.5949], ["Si", 0.8312, 0.156, 0.5943], ["C", 0.1649, 0.6618, 0.5809], ["C", 0.3317, 0.9989, 0.5797], ["C", 0.1739, 0.1727, 0.5789], ["C", 0.337, 0.5042, 0.5811], ["C", 0.5005, 0.8341, 0.5794], ["C", 0.5018, 0.3367, 0.5794], ["C", 0.6719, 0.6705, 0.583], ["C", 0.8384, 0.995, 0.5815], ["C", 0.667, 0.1644, 0.5808], ["C", 0.8314, 0.497, 0.5789], ["C", 0.0017, 0.8344, 0.5803], ["C", 0.9977, 0.3266, 0.5788], ["Si", 0.1665, 0.6655, 0.5396], ["Si", 0.3327, 0.9996, 0.539], ["Si", 0.1677, 0.1676, 0.5387], ["Si", 0.3344, 0.5012, 0.5396], ["Si", 0.5002, 0.8332, 0.5392], ["Si", 0.5001, 0.3343, 0.539], ["Si", 0.6682, 0.668, 0.5405], ["Si", 0.8342, 0.9983, 0.54], ["Si", 0.6671, 0.1662, 0.5395], ["Si", 0.8325, 0.4994, 0.5388], ["Si", 0.9993, 0.8334, 0.5394], ["Si", 0.9989, 0.3315, 0.5387], ["C", 0.1667, 0.5, 0.5257], ["C", 0.3333, 0.8333, 0.5257], ["C", 0.1667, 1.0, 0.5257], ["C", 0.3333, 0.3333, 0.5257], ["C", 0.5, 0.6667, 0.5257], ["C", 0.5, 0.1667, 0.5257], ["C", 0.6667, 0.5, 0.5257], ["C", 0.8333, 0.8333, 0.5257], ["C", 0.6667, 1.0, 0.5257], ["C", 0.8333, 0.3333, 0.5257], ["C", 0.0, 0.6667, 0.5257], ["C", 0.0, 0.1667, 0.5257], ["Si", 0.1667, 0.5, 0.4847], ["Si", 0.3333, 0.8333, 0.4847], ["Si", 0.1667, 1.0, 0.4847], ["Si", 0.3333, 0.3333, 0.4847], ["Si", 0.5, 0.6667, 0.4847], ["Si", 0.5, 0.1667, 0.4847], ["Si", 0.6667, 0.5, 0.4847], ["Si", 0.8333, 0.8333, 0.4847], ["Si", 0.6667, 1.0, 0.4847], ["Si", 0.8333, 0.3333, 0.4847], ["Si", 0.0, 0.6667, 0.4847], ["Si", 0.0, 0.1667, 0.4847], ["C", 0.1667, 0.6667, 0.471], ["C", 0.3333, 0.0, 0.471], ["C", 0.1667, 0.1667, 0.471], ["C", 0.3333, 0.5, 0.471], ["C", 0.5, 0.8333, 0.471], ["C", 0.5, 0.3333, 0.471], ["C", 0.6667, 0.6667, 0.471], ["C", 0.8333, 0.0, 0.471], ["C", 0.6667, 0.1667, 0.471], ["C", 0.8333, 0.5, 0.471], ["C", 0.0, 0.8333, 0.471], ["C", 0.0, 0.3333, 0.471], ["Si", 0.1667, 0.6667, 0.4301], ["Si", 0.3333, 0.0, 0.4301], ["Si", 0.1667, 0.1667, 0.4301], ["Si", 0.3333, 0.5, 0.4301], ["Si", 0.5, 0.8333, 0.4301], ["Si", 0.5, 0.3333, 0.4301], ["Si", 0.6667, 0.6667, 0.4301], ["Si", 0.8333, 0.0, 0.4301], ["Si", 0.6667, 0.1667, 0.4301], ["Si", 0.8333, 0.5, 0.4301], ["Si", 0.0, 0.8333, 0.4301], ["Si", 0.0, 0.3333, 0.4301], ["C", 1.0, 0.5, 0.4166], ["C", 0.1667, 0.8333, 0.4166], ["C", 0.0, 0.0, 0.4166], ["C", 0.1667, 0.3333, 0.4166], ["C", 0.3333, 0.6667, 0.4166], ["C", 0.3333, 0.1667, 0.4166], ["C", 0.5, 0.5, 0.4166], ["C", 0.6667, 0.8333, 0.4166], ["C", 0.5, 1.0, 0.4166], ["C", 0.6667, 0.3333, 0.4166], ["C", 0.8333, 0.6667, 0.4166], ["C", 0.8333, 0.1667, 0.4166], ["Si", 1.0, 0.5, 0.3756], ["Si", 0.1667, 0.8333, 0.3756], ["Si", 0.0, 0.0, 0.3756], ["Si", 0.1667, 0.3333, 0.3756], ["Si", 0.3333, 0.6667, 0.3756], ["Si", 0.3333, 0.1667, 0.3756], ["Si", 0.5, 0.5, 0.3756], ["Si", 0.6667, 0.8333, 0.3756], ["Si", 0.5, 1.0, 0.3756], ["Si", 0.6667, 0.3333, 0.3756], ["Si", 0.8333, 0.6667, 0.3756], ["Si", 0.8333, 0.1667, 0.3756], ["C", 0.1667, 0.6667, 0.3619], ["C", 0.3333, 0.0, 0.3619], ["C", 0.1667, 0.1667, 0.3619], ["C", 0.3333, 0.5, 0.3619], ["C", 0.5, 0.8333, 0.3619], ["C", 0.5, 0.3333, 0.3619], ["C", 0.6667, 0.6667, 0.3619], ["C", 0.8333, 0.0, 0.3619], ["C", 0.6667, 0.1667, 0.3619], ["C", 0.8333, 0.5, 0.3619], ["C", 0.0, 0.8333, 0.3619], ["C", 0.0, 0.3333, 0.3619], ["H", 0.1667, 0.6667, 0.3387], ["H", 0.3333, 0.0, 0.3387], ["H", 0.1667, 0.1667, 0.3387], ["H", 0.3333, 0.5, 0.3387], ["H", 0.5, 0.8333, 0.3387], ["H", 0.5, 0.3333, 0.3387], ["H", 0.6667, 0.6667, 0.3387], ["H", 0.8333, 0.0, 0.3387], ["H", 0.6667, 0.1667, 0.3387], ["H", 0.8333, 0.5, 0.3387], ["H", 0.0, 0.8333, 0.3387], ["H", 0.0, 0.3333, 0.3387], ["Si", 0.9989, 0.5011, 0.0003], ["Si", 0.1704, 0.8448, 0.9985], ["Si", 0.9916, 0.9923, 0.0], ["Si", 0.1613, 0.3294, 0.0004], ["Si", 0.3363, 0.6671, 0.9992], ["Si", 0.3203, 0.1692, 0.9975], ["Si", 0.4969, 0.5005, 0.9998], ["Si", 0.6646, 0.8284, 0.9994], ["Si", 0.5026, 0.0035, 0.0014], ["Si", 0.6641, 0.3319, 0.9997], ["Si", 0.8315, 0.664, 0.0035], ["Si", 0.8324, 0.1681, 0.0024], ["C", 0.1683, 0.6718, 0.0111], ["C", 0.3354, 0.0073, 0.0128], ["C", 0.1578, 0.1624, 0.014], ["C", 0.3292, 0.4976, 0.0138], ["C", 0.5003, 0.8344, 0.0134], ["C", 0.4953, 0.3319, 0.0116], ["C", 0.6647, 0.6645, 0.015], ["C", 0.8293, 0.9991, 0.0132], ["C", 0.6673, 0.1691, 0.015], ["C", 0.831, 0.4979, 0.0143], ["C", 0.0, 0.8322, 0.0143], ["C", 0.9991, 0.335, 0.0143], ["Si", 0.1673, 0.6681, 0.0536], ["Si", 0.3336, 0.0018, 0.0541], ["Si", 0.1651, 0.1656, 0.0546], ["Si", 0.3325, 0.4994, 0.0544], ["Si", 0.5003, 0.8333, 0.0544], ["Si", 0.4987, 0.3326, 0.0537], ["Si", 0.6657, 0.666, 0.0551], ["Si", 0.8324, 0.9996, 0.0546], ["Si", 0.6668, 0.1673, 0.0553], ["Si", 0.8326, 0.4991, 0.055], ["Si", 0.0008, 0.8335, 0.0549], ["Si", 0.0003, 0.3337, 0.055], ["C", 0.1667, 0.5, 0.0681], ["C", 0.3333, 0.8333, 0.0681], ["C", 0.1667, 1.0, 0.0681], ["C", 0.3333, 0.3333, 0.0681], ["C", 0.5, 0.6667, 0.0681], ["C", 0.5, 0.1667, 0.0681], ["C", 0.6667, 0.5, 0.0681], ["C", 0.8333, 0.8333, 0.0681], ["C", 0.6667, 1.0, 0.0681], ["C", 0.8333, 0.3333, 0.0681], ["C", 0.0, 0.6667, 0.0681], ["C", 0.0, 0.1667, 0.0681], ["Si", 0.1667, 0.5, 0.1091], ["Si", 0.3333, 0.8333, 0.1091], ["Si", 0.1667, 1.0, 0.1091], ["Si", 0.3333, 0.3333, 0.1091], ["Si", 0.5, 0.6667, 0.1091], ["Si", 0.5, 0.1667, 0.1091], ["Si", 0.6667, 0.5, 0.1091], ["Si", 0.8333, 0.8333, 0.1091], ["Si", 0.6667, 1.0, 0.1091], ["Si", 0.8333, 0.3333, 0.1091], ["Si", 0.0, 0.6667, 0.1091], ["Si", 0.0, 0.1667, 0.1091], ["C", 0.1667, 0.6667, 0.1228], ["C", 0.3333, 0.0, 0.1228], ["C", 0.1667, 0.1667, 0.1228], ["C", 0.3333, 0.5, 0.1228], ["C", 0.5, 0.8333, 0.1228], ["C", 0.5, 0.3333, 0.1228], ["C", 0.6667, 0.6667, 0.1228], ["C", 0.8333, 0.0, 0.1228], ["C", 0.6667, 0.1667, 0.1228], ["C", 0.8333, 0.5, 0.1228], ["C", 0.0, 0.8333, 0.1228], ["C", 0.0, 0.3333, 0.1228], ["Si", 0.1667, 0.6667, 0.1637], ["Si", 0.3333, 0.0, 0.1637], ["Si", 0.1667, 0.1667, 0.1637], ["Si", 0.3333, 0.5, 0.1637], ["Si", 0.5, 0.8333, 0.1637], ["Si", 0.5, 0.3333, 0.1637], ["Si", 0.6667, 0.6667, 0.1637], ["Si", 0.8333, 0.0, 0.1637], ["Si", 0.6667, 0.1667, 0.1637], ["Si", 0.8333, 0.5, 0.1637], ["Si", 0.0, 0.8333, 0.1637], ["Si", 0.0, 0.3333, 0.1637], ["C", 1.0, 0.5, 0.1772], ["C", 0.1667, 0.8333, 0.1772], ["C", 0.0, 0.0, 0.1772], ["C", 0.1667, 0.3333, 0.1772], ["C", 0.3333, 0.6667, 0.1772], ["C", 0.3333, 0.1667, 0.1772], ["C", 0.5, 0.5, 0.1772], ["C", 0.6667, 0.8333, 0.1772], ["C", 0.5, 1.0, 0.1772], ["C", 0.6667, 0.3333, 0.1772], ["C", 0.8333, 0.6667, 0.1772], ["C", 0.8333, 0.1667, 0.1772], ["Si", 1.0, 0.5, 0.2182], ["Si", 0.1667, 0.8333, 0.2182], ["Si", 0.0, 0.0, 0.2182], ["Si", 0.1667, 0.3333, 0.2182], ["Si", 0.3333, 0.6667, 0.2182], ["Si", 0.3333, 0.1667, 0.2182], ["Si", 0.5, 0.5, 0.2182], ["Si", 0.6667, 0.8333, 0.2182], ["Si", 0.5, 1.0, 0.2182], ["Si", 0.6667, 0.3333, 0.2182], ["Si", 0.8333, 0.6667, 0.2182], ["Si", 0.8333, 0.1667, 0.2182], ["C", 0.1667, 0.6667, 0.2319], ["C", 0.3333, 0.0, 0.2319], ["C", 0.1667, 0.1667, 0.2319], ["C", 0.3333, 0.5, 0.2319], ["C", 0.5, 0.8333, 0.2319], ["C", 0.5, 0.3333, 0.2319], ["C", 0.6667, 0.6667, 0.2319], ["C", 0.8333, 0.0, 0.2319], ["C", 0.6667, 0.1667, 0.2319], ["C", 0.8333, 0.5, 0.2319], ["C", 0.0, 0.8333, 0.2319], ["C", 0.0, 0.3333, 0.2319], ["H", 0.1667, 0.6667, 0.2551], ["H", 0.3333, 0.0, 0.2551], ["H", 0.1667, 0.1667, 0.2551], ["H", 0.3333, 0.5, 0.2551], ["H", 0.5, 0.8333, 0.2551], ["H", 0.5, 0.3333, 0.2551], ["H", 0.6667, 0.6667, 0.2551], ["H", 0.8333, 0.0, 0.2551], ["H", 0.6667, 0.1667, 0.2551], ["H", 0.8333, 0.5, 0.2551], ["H", 0.0, 0.8333, 0.2551], ["H", 0.0, 0.3333, 0.2551], ["Si", 0.9878, 0.3055, 0.6404], ["N", 0.4771, 0.4857, 0.7315], ["O", 0.8461, 0.8996, 0.8679], ["O", 0.9751, 0.6372, 0.8239], ["O", 0.5929, 0.1122, 0.8254], ["O", 0.8318, 0.186, 0.9647], ["N", 0.6851, 0.4636, 0.8321], ["O", 0.3676, 0.671, 0.9647], ["Si", 0.1457, 0.9395, 0.8507], ["N", 0.2344, 0.2404, 0.7863], ["Si", 0.8473, 0.5467, 0.8473], ["Si", 0.0174, 0.6449, 0.7901], ["N", 0.1941, 0.4526, 0.7695], ["Si", 0.6944, 0.8461, 0.851], ["O", 0.3562, 0.7019, 0.6301], ["Si", 0.2959, 0.2525, 0.8835], ["Si", 0.2699, 0.4694, 0.8516], ["N", 0.9021, 0.4871, 0.7747], ["N", 0.372, 0.4831, 0.6818], ["N", 0.1973, 0.6818, 0.7918], ["N", 0.3552, 0.1887, 0.6302], ["O", 0.1347, 0.8453, 0.88], ["Si", 0.0877, 0.114, 0.7655], ["Si", 0.0781, 0.8725, 0.736], ["N", 0.6801, 0.772, 0.7202], ["B", 0.0045, 0.8881, 0.7956], ["N", 0.4897, 0.6461, 0.9131], ["Si", 0.8076, 0.8284, 0.6931], ["O", 0.8523, 0.6616, 0.8708], ["N", 0.8358, 0.5362, 0.9152], ["B", 0.2079, 0.244, 0.9448], ["O", 0.7172, 0.5285, 0.7389], ["B", 0.2106, 0.1367, 0.643], ["N", 0.9512, 0.4374, 0.6283], ["N", 0.6628, 0.7723, 0.8205], ["O", 0.5075, 0.5195, 0.63], ["Si", 0.294, 0.9012, 0.8946], ["O", 0.193, 0.1885, 0.6693], ["N", 0.5877, 0.5581, 0.789], ["O", 0.0848, 0.0382, 0.6282], ["B", 0.1277, 0.7392, 0.6922], ["O", 0.8976, 0.4407, 0.8625], ["N", 0.9792, 0.4801, 0.9631], ["N", 0.4847, 0.8441, 0.7343], ["O", 0.4422, 0.2699, 0.8987], ["O", 0.8127, 0.1699, 0.8708], ["O", 0.8219, 0.9966, 0.9121], ["O", 0.3304, 0.7786, 0.9029], ["N", 0.2035, 0.8375, 0.7161], ["N", 0.0412, 0.3386, 0.6754], ["Si", 0.5679, 0.4497, 0.7591], ["B", 0.6148, 0.7144, 0.7928], ["Si", 0.8236, 0.805, 0.9498], ["N", 0.8811, 0.6462, 0.6314], ["O", 0.15, 0.8209, 0.628], ["B", 0.8441, 0.8948, 0.8978], ["O", 0.0024, 0.1871, 0.7507], ["N", 0.1345, 0.3078, 0.963], ["B", 0.0249, 0.7447, 0.6435], ["O", 0.5067, 0.3437, 0.6698], ["Si", 0.493, 0.1102, 0.758], ["Si", 0.7177, 0.0429, 0.8937], ["Si", 0.9409, 0.3361, 0.8776], ["N", 0.2702, 0.1597, 0.9603], ["O", 0.1872, 0.8917, 0.9641], ["Si", 0.3637, 0.1852, 0.7926], ["Si", 0.9938, 0.4522, 0.6915], ["B", 0.5816, 0.7841, 0.7381], ["O", 0.9559, 0.9488, 0.9654], ["O", 0.193, 0.1, 0.8656], ["O", 0.462, 0.8751, 0.8076], ["O", 0.8318, 0.6546, 0.9667], ["B", 0.5675, 0.019, 0.8031], ["B", 0.502, 0.2829, 0.6435], ["Si", 0.4808, 0.8556, 0.6452], ["Si", 0.833, 0.4957, 0.9481], ["N", 0.5081, 0.2748, 0.7682], ["N", 0.8473, 0.9654, 0.6718], ["B", 0.6381, 0.5165, 0.8129], ["N", 0.199, 0.2642, 0.9133], ["N", 0.3394, 0.0162, 0.7801], ["Si", 0.0925, 0.3545, 0.742], ["B", 0.2192, 0.5569, 0.793], ["N", 0.6061, 0.0498, 0.7726], ["B", 0.7873, 0.9917, 0.6478], ["N", 0.5963, 0.8878, 0.8749], ["O", 0.4793, 0.9897, 0.6282], ["O", 0.4914, 0.5113, 0.9647], ["N", 0.9912, 0.3278, 0.914], ["N", 0.2834, 0.9296, 0.8337], ["Si", 0.5298, 0.5078, 0.6645], ["B", 0.1122, 0.3203, 0.9008], ["Si", 0.4982, 0.6546, 0.9478], ["O", 0.1334, 0.6135, 0.6896], ["Si", 0.3973, 0.9038, 0.7121], ["O", 0.1485, 0.3403, 0.6271], ["O", 0.4141, 0.2087, 0.8264], ["N", 0.8497, 0.1392, 0.6318], ["B", 0.5555, 0.9018, 0.7623], ["N", 0.1115, 0.3643, 0.8706], ["N", 0.6904, 0.6248, 0.6807], ["N", 0.6855, 0.3299, 0.9618], ["O", 0.665, 0.1211, 0.9179], ["O", 0.4342, 0.8728, 0.6786], ["N", 0.6474, 0.8742, 0.6336], ["Si", 0.6498, 0.6001, 0.7169], ["B", 0.8473, 0.6545, 0.9004], ["Si", 0.4448, 0.0863, 0.8419], ["N", 0.028, 0.7994, 0.774], ["O", 0.469, 0.0735, 0.7234], ["N", 0.6486, 0.3414, 0.6302], ["O", 0.9682, 0.9865, 0.7852], ["N", 0.6669, 0.7959, 0.9625], ["N", 0.9745, 0.4027, 0.7273], ["B", 0.3661, 0.4536, 0.7124], ["O", 0.3586, 0.6368, 0.8612], ["B", 0.2573, 0.0239, 0.9483], ["O", 0.3559, 0.3871, 0.8614], ["Si", 0.4436, 0.7308, 0.8897], ["Si", 0.8199, 0.4677, 0.6443], ["B", 0.9246, 0.4476, 0.7501], ["Si", 0.0009, 0.3407, 0.9496], ["Si", 0.1981, 0.3356, 0.6787], ["N", 0.2553, 0.4765, 0.815], ["O", 0.0262, 0.8981, 0.8253], ["O", 0.0435, 0.7582, 0.6727], ["Si", 0.6691, 0.1673, 0.9507], ["Si", 0.3042, 0.8622, 0.8019], ["O", 0.5352, 0.0302, 0.9665], ["N", 0.3211, 0.0227, 0.9219], ["O", 0.1478, 0.0465, 0.7414], ["O", 0.2103, 0.3537, 0.7172], ["B", 0.2339, 0.3763, 0.7916], ["O", 0.8473, 0.4434, 0.6786], ["O", 0.9396, 0.8274, 0.7143], ["N", 0.8519, 0.7861, 0.9145], ["N", 0.5891, 0.7868, 0.7695], ["B", 0.418, 0.1336, 0.9014], ["N", 0.4392, 0.0576, 0.8781]]}, "definitions": "The barrier for holes is the channel's valence edge less the insulator's, and that for electrons is the insulator's conduction edge less the channel's. By our own rule, the glass's valence edge passes over one filled level for every 20 anions, which in oxides usually puts it 0.2 to 0.7 eV under the highest, and with nitrogen can put it further. Its conduction edge passes over up to as many empty levels that are spread over fewer than ten atoms.", "run_times": ["r²SCAN and HSE06 on the channel's crystal (8 atoms): 8 s on 16 vCPUs (Intel Xeon).", "melt, quench and vibrations of the glass with PET-MAD, 6 runs (134 atoms): 2,565 to 3,136 s each on 4 vCPUs (AMD EPYC).", "r²SCAN relaxation of the glass in the DFT code, 6 runs (134 atoms): 119 to 272 s each on 16 vCPUs (AMD EPYC).", "levels of the glass in the DFT code, once with HSE06 and twice with dielectric-dependent PBE0, 6 runs (134 atoms): 158 to 208 s each on 16 vCPUs (AMD EPYC).", "melt and quench of the insulator on the channel with PET-MAD, 10 runs (307 atoms): 1,135 to 2,115 s each on 16 vCPUs (AMD EPYC, Intel Xeon).", "r²SCAN relaxation of the stack in the DFT code, 10 runs (403 atoms): 185 to 526 s each on 16 vCPUs (AMD EPYC, Intel Xeon)."]}